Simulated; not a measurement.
{"formula": "ZrNbW14", "space_group": "Cmmm", "property": "Bader charges", "method": {"name": "r²SCAN, with Bader's analysis of the density", "program": "our DFT code", "known_error": "In our tests on over 100 crystals, our DFT code's and VASP's mean charges of an element differed by 0.01 e in the median, and by about 0.3 e at most, in perchlorates, where our DFT code's match a calculation with all the electrons."}, "notes": ["Sites are numbered by element in the order of the structure's list, and are given only where an element's atoms differ by 0.05 e or more.", "A Bader charge is not an oxidation state: in a salt it's usually smaller, and in an alloy it also counts how the atoms share the space.", "Our own script averages the atoms' charges, and gives any maximum of the density on a bond between two like atoms of a non-metal or metalloid to those atoms.", "Electrons between the atoms, as in an electride, count as an atom's unless the density has a maximum there.", "The values leave out spin–orbit coupling."], "structure": {"cell": {"a": 6.375, "b": 9.038, "c": 9.044}, "sites": [["Zr", "2a", 0, 0, 0], ["Nb", "2b", 0.5, 0, 0], ["W", "2c", 0.5, 0, 0.5], ["W", "2d", 0, 0, 0.5], ["W", "4e", 0.25, 0.25, 0], ["W", "4f", 0.25, 0.25, 0.5], ["W", "8n", 0, 0.2501, 0.2525], ["W", "8o", 0.2516, 0, 0.2574]], "relaxed_in": "r²SCAN", "starting_structure": "a calculated one from the Alexandria database"}, "values": {"mean_charges_e": {"Zr": 1.25, "Nb": 0.76, "W": -0.14}, "charges_of_unlike_sites_e": {"W1": 0.04, "W2": 0.01, "W3": -0.39, "W4": -0.02, "W5": -0.11, "W6": -0.2}, "mean_basin_volumes_Å3": {"Zr": 12.4, "Nb": 13.9, "W": 16.7}}, "ground_state": {"method": "r²SCAN", "program": "our DFT code", "energy_above_hull_meV_per_atom": 53, "magnetic_order": "none"}, "run_times": {"this_property": ["Our DFT code, r²SCAN single point with Bader charges (16 atoms, 864 k-points): 59 s on 16 vCPUs (Intel Xeon)."]}}